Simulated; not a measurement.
{"reaction": "Ag(hfac)(C2H4) → Ag(hfac) + C2H4", "what": "Loss of C2H4 from (ethylene)(hexafluoroacetylacetonato)silver as a neutral molecule, in the gas", "ligands": {"hfac": "hexafluoroacetylacetonato", "C2H4": "ethylene"}, "about": "Each species is calculated as one uncharged molecule in vacuum, in its lowest form found, whatever its form in a real solid, liquid or vapour. Molecules are chosen to fill series, and some have never been made.", "series": ["Loss of L from Ag(hfac)L as a neutral molecule, in the gas"], "method": {"program": "The DFT code, in Gaussian basis sets, with all electrons and scalar relativity (X2C).", "structures": "Shapes, conformers and spins were searched with the learned potential OrbMol-v2. The lowest few of each spin were then relaxed in PBE0-D3(BJ), which also gave the harmonic vibrations. That used x2c-TZVPPall on C and H, and the energies' basis on other atoms.", "energies": "Single points on those structures, each with a search for lower electronic states, in x2c-TZVPPall (quadruple zeta from K on) with added diffuse functions, and with no counterpoise correction. Open shells are unrestricted, and so is a singlet where that lowers it. Each species has the spin that is lowest in ωB97M-V, which is the main method. ωB97M(2) is a double hybrid. Its second-order term can fail badly for a partly filled d shell, above all in the first row.", "CCSD(T)": "On restricted Hartree–Fock orbitals, in x2c-TZVPPall, plus MP2's change on going to x2c-QZVPPall with added diffuse functions. Hf to Hg instead have cc-pwCVTZ-PP and cc-pwCVQZ-PP, with core potentials. The valence is correlated, with any shells just under it, and the rest is frozen. It isn't extrapolated to a complete basis.", "thermal_terms": "An ideal gas at 1 bar, of rigid rotors with PBE0-D3(BJ)'s unscaled harmonic vibrations. The entropy of modes under about 100 cm⁻¹ is damped by Grimme's formula. Only one conformer counts, so entropies and free energies of floppy molecules are rough. All the methods share these terms, and the spin–orbit shift.", "charges_and_bond_orders": "Intrinsic charges and spin populations come from the DFT code's own form of intrinsic atomic orbitals, and bond orders are Wiberg–Mayer indices in similar orbitals.", "spin_orbit_coupling": "Its shift is that of self-consistent two-component PBE0, in a triple-zeta basis with spin–orbit core potentials on heavy atoms. A light degenerate radical has its first-order lowering instead, and a free F, Cl or Br atom has its hydride's shift plus that lowering (an atom's from the DFT code's built-in PBE atom)."}, "check_against_measurements": "This reaction counts as unchecked, as the check had too few cases like it. On 25 measured binding enthalpies of neutral ligands (mostly CO on transition metals, and amines and ethers on group 13), ωB97M-V is off by a mean of 13 kJ/mol (12%), and misses the marks that were set beforehand.", "check_of_the_search": "Of 139 random reactions that were searched again, with 2.5 times the effort and other random starts, 0 of 263 species and 2 of 32 saddles came out over 4 kJ/mol lower. The largest fall in a barrier was 41 kJ/mol (13%). The reaction enthalpies moved by a mean of 0.1 kJ/mol (0.04%). That leaves out 1 whose repeat hadn't ended.", "products_less_reactants": {"enthalpy_at_298_K_kJ_per_mol": {"ωB97M-V": 103.9, "PBE0-D3(BJ)": 119.1, "r²SCAN-D4": 140.1, "ωB97M(2)": 116.7, "CCSD(T)": 115.4}, "agreement": "The 5 values agree on its sign. They span 36 kJ/mol, or 35% of ωB97M-V's.", "its_parts_kJ_per_mol": {"ωB97M-V electronic energy": 109.7, "spin–orbit shift": 0.6, "PBE0-D3(BJ) zero-point energy": -7.8, "heating to 298 K": 1.3}, "PBE0-D3(BJ)_entropy_at_298_K_J_per_mol_K": 159, "ωB97M-V_Gibbs_energy_at_1_bar_kJ_per_mol": {"298 K": 57, "500 K": 23, "700 K": -10}, "D3(BJ)_dispersion's_part_of_PBE0's_value_kJ_per_mol": 7.8}, "the_broken_bond_in_PBE0-D3(BJ)": {"ligand": "C2H4", "binds": "by 2 of its 2 possible donor atoms", "distances_Å": {"Ag–C": [2.202, 2.203]}, "sum_of_those_bonds'_orders": 0.65, "ligand's_intrinsic_charge_e": -0.04, "ligand's_Bader_charge_e": 0.1, "electronic_energy_to_part_the_unrelaxed_fragments_kJ_per_mol": 140, "their_relaxation_afterwards_kJ_per_mol": {"the rest": -2, "the ligand": -12}}, "ceilings_on_the_rate": {"method": "A rough ceiling, as no path was searched: the equilibrium constant, times the rate at which the two products would rejoin if every collision of hard spheres 5 Å across did so, and at most kT/h. A barrier to rejoining, a change of spin or the need to line up makes the real rate lower, perhaps by powers of ten. It's the forward rate alone, in the high-pressure limit, so a small molecule at a reactor's pressure can be far slower, and a surface far faster. The rates aren't checked against measurements, and an error of 10 kJ/mol changes one 8-fold at 300 °C. The methods share their entropies, whose error can be tenfold too, and isn't in the spread.", "200 °C": {"log10_of_the_rate_per_s": {"ωB97M-V": 6.9, "PBE0-D3(BJ)": 5.2, "r²SCAN-D4": 2.9, "ωB97M(2)": 5.4, "CCSD(T)": 5.6}, "spread_across_methods_in_powers_of_ten": 4.0, "in_ωB97M-V": {"set_by": "the products' parting", "ΔH_kJ_per_mol": 102, "log10_of_the_prefactor_of_exp(−ΔH/RT)_per_s": 18.1}}, "300 °C": {"log10_of_the_rate_per_s": {"ωB97M-V": 8.8, "PBE0-D3(BJ)": 7.5, "r²SCAN-D4": 5.5, "ωB97M(2)": 7.7, "CCSD(T)": 7.8}, "spread_across_methods_in_powers_of_ten": 3.3, "in_ωB97M-V": {"set_by": "the products' parting", "ΔH_kJ_per_mol": 100, "log10_of_the_prefactor_of_exp(−ΔH/RT)_per_s": 18.0}}, "400 °C": {"log10_of_the_rate_per_s": {"ωB97M-V": 10.2, "PBE0-D3(BJ)": 9.0, "r²SCAN-D4": 7.4, "ωB97M(2)": 9.2, "CCSD(T)": 9.3}, "spread_across_methods_in_powers_of_ten": 2.8, "in_ωB97M-V": {"set_by": "the products' parting", "ΔH_kJ_per_mol": 99, "log10_of_the_prefactor_of_exp(−ΔH/RT)_per_s": 17.9}}}, "species": [{"species": "Ag(hfac)(C2H4)", "name": "(ethylene)(hexafluoroacetylacetonato)silver", "formula": "C7H5AgF6O2", "spin": "singlet", "starts_relaxed": {"by the learned potential": 48, "by DFT, until clearly higher": 2}, "in_PBE0-D3(BJ)": {"bonds_to_the_centre": [{"ligand": "hfac", "count": 1, "binds": "by 2 of its 2 possible donor atoms", "distances_Å": {"Ag–O": [2.186, 2.186]}, "sum_of_those_bonds'_orders": 0.37, "ligand's_intrinsic_charge_e": -0.78}, {"ligand": "C2H4", "count": 1, "binds": "by 2 of its 2 possible donor atoms", "distances_Å": {"Ag–C": [2.202, 2.203]}, "sum_of_those_bonds'_orders": 0.65, "ligand's_intrinsic_charge_e": -0.04}], "angles_degrees": {"C2H4–Ag–O": [137], "O–Ag–O": [86]}, "centre's_charge_e": {"intrinsic": 0.82, "Bader": 0.67}, "dipole_moment_D": 5.73, "highest_filled_level_eV": -7.29, "orbital_gap_eV": 5.18, "zero_point_energy_kJ_per_mol": 316.3, "entropy_at_298_K_J_per_mol_K": 550, "strongest_harmonic_infrared_bands_[cm⁻¹,km/mol]": [[1188, 669], [1232, 467], [1282, 396], [1590, 312], [1717, 528]], "atoms_Å": "Ag 0.000 0.000 0.000; F 4.355 2.112 -0.099; C 4.396 0.778 -0.083; F 5.431 0.415 0.678; F 4.642 0.360 -1.327; C 3.046 0.213 0.407; O 2.089 0.562 -0.312; C 3.058 -0.587 1.549; C 1.919 -1.166 2.108; C 2.105 -2.026 3.376; F 1.387 -1.520 4.381; F 1.676 -3.270 3.152; F 3.374 -2.102 3.784; O 0.730 -1.102 1.741; H 4.005 -0.769 2.029; C -1.527 0.736 -1.406; C -2.154 -0.029 -0.462; H -1.490 1.816 -1.318; H -1.246 0.322 -2.367; H -2.386 -1.071 -0.650; H -2.630 0.423 0.400"}}, {"species": "Ag(hfac)", "name": "(hexafluoroacetylacetonato)silver", "formula": "C5HAgF6O2", "spin": "singlet", "spins_tried": ["singlet", "triplet"], "starts_relaxed": {"by the learned potential": 30, "by DFT, until clearly higher": 5}, "in_PBE0-D3(BJ)": {"bonds_to_the_centre": [{"ligand": "hfac", "count": 1, "binds": "by 2 of its 2 possible donor atoms", "distances_Å": {"Ag–O": [2.201, 2.201]}, "sum_of_those_bonds'_orders": 0.43, "ligand's_intrinsic_charge_e": -0.78}], "angles_degrees": {"O–Ag–O": [90]}, "centre's_charge_e": {"intrinsic": 0.79, "Bader": 0.75}, "dipole_moment_D": 4.75, "highest_filled_level_eV": -7.44, "orbital_gap_eV": 4.45, "zero_point_energy_kJ_per_mol": 174.4, "entropy_at_298_K_J_per_mol_K": 490, "strongest_harmonic_infrared_bands_[cm⁻¹,km/mol]": [[1191, 674], [1233, 418], [1286, 344], [1548, 425], [1709, 413]], "atoms_Å": "Ag 0.000 0.000 0.000; F 0.811 1.097 5.278; C 1.409 0.657 4.170; F 1.887 -0.562 4.426; F 2.444 1.461 3.922; C 0.475 0.608 2.939; O 1.060 0.189 1.920; C -0.845 1.024 3.128; C -1.854 1.063 2.161; C -3.243 1.563 2.616; F -4.158 0.613 2.410; F -3.295 1.901 3.906; F -3.596 2.635 1.904; O -1.836 0.755 0.952; H -1.114 1.347 4.119"}}, {"species": "C2H4", "name": "ethylene", "formula": "C2H4", "smiles": "C=C", "spin": "singlet"}], "run_times": ["search over shapes, conformers and spins, with the learned potential OrbMol-v2, 3 runs (6 to 21 atoms): 14 to 225 s each on 4 vCPUs (AMD EPYC).", "PBE0-D3(BJ) relaxations and vibrations, in the DFT code (21 atoms): 520 s on 16 vCPUs (AMD EPYC).", "single points in four functionals, with PBE0's charges and bond orders, in the DFT code (21 atoms): 164 s on 16 vCPUs (AMD EPYC).", "PBE0-D3(BJ) relaxations and vibrations, in the DFT code (15 atoms): 1,056 s on 8 vCPUs (AMD EPYC).", "single points in four functionals, with PBE0's charges and bond orders, in the DFT code (15 atoms): 303 s on 8 vCPUs (AMD EPYC).", "PBE0-D3(BJ) relaxations and vibrations, in the DFT code (6 atoms): 10 s on 4 vCPUs (AMD EPYC).", "single points in four functionals, with PBE0's charges and bond orders, in the DFT code (6 atoms): 17 s on 4 vCPUs (AMD EPYC).", "PBE0 single points without and with spin–orbit coupling, in the DFT code, 2 runs (15 to 21 atoms): 24 to 45 s each on 8 vCPUs (AMD EPYC).", "CCSD(T) in a triple-zeta basis, and MP2 in a quadruple-zeta one, in the DFT code, 2 runs (15 to 21 atoms): 37 to 54 s each on one H200.", "PBE0 single points without and with spin–orbit coupling, in the DFT code (6 atoms): 3 s on 4 vCPUs (AMD EPYC).", "CCSD(T) in a triple-zeta basis, and MP2 in a quadruple-zeta one, in the DFT code (6 atoms): 5 s on 4 vCPUs (AMD EPYC).", "PBE0-D3(BJ) single points of the two unrelaxed fragments, in the DFT code (15 atoms): 42 s on 8 vCPUs (AMD EPYC)."]}